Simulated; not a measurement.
{"formula": "Sr2SnIrO6", "space_group": "P2_1/c", "property": "band gap and magnetic moments under pressure", "method": {"name": "r²SCAN, from cells of slightly less and more volume with the shape and atoms relaxed, at 0 K", "program": "The DFT code (and the DFT code for the ground state's spin–orbit coupling)", "known_error": "In our tests of r²SCAN on nine mostly stiff crystals without moments, the gap's dE/d ln V was on average 1.0 eV from the measured one and its dE/dP 7 meV per GPa, though a soft crystal's error per GPa can be many times that, and those tests say nothing of a magnet's slopes."}, "notes": ["The slopes leave out spin–orbit coupling, which can change them.", "The remaining notes are on the crystal's structure and ground state.", "The magnetic orders were compared without spin–orbit coupling, which is strong on Ir, and can change which is lowest.", "r²SCAN can choose the wrong magnetic order, or give one to a crystal that really has none."], "caution": "Some of these results are doubtful; see the notes after them.", "structure": {"cell": {"a": 5.648, "b": 5.691, "c": 9.754, "beta": 125.1}, "sites": [["Sr", "4e", 0.2568, 0.0312, 0.7506], ["Sn", "2a", 0, 0, 0], ["Ir", "2d", 0.5, 0, 0.5], ["O", "4e", 0.1877, 0.016, 0.2542], ["O", "4e", 0.2493, 0.7089, 0.033], ["O", "4e", 0.3231, 0.2111, 0.036]], "relaxed_in": "r²SCAN", "starting_structure": "a calculated one from the Alexandria database"}, "values": {"gap_slope_with_pressure_meV_per_GPa": -5.0, "gap_slope_with_log_volume_eV": 0.87, "least_direct_gap_slope_with_log_volume_eV": 0.74, "log_moment_slope_with_log_volume": 0.47, "hydrostatic_bulk_modulus_GPa": 173}, "ground_state": {"method": "r²SCAN", "program": "The DFT code, and the DFT code for spin–orbit coupling, in r²SCAN's locally collinear form", "energy_above_hull_meV_per_atom": 56, "band_gap_eV": 0.3, "band_gap_with_spin_orbit_eV": 0.36, "magnetic_order": "antiferromagnetic"}, "notes_on_the_results": {"notes": ["With 1% less and more volume (steps of 0.01 in ln V), and the shape and atoms relaxed, in the same magnetic order, the pressure changes by +1.77 and −1.69 GPa, which is a bulk modulus of 173 GPa. Each 1% of volume changes a by 0.30%, b by 0.37% and c by 0.32%, and the angles too.", "The r²SCAN gap changes by −9 meV when squeezed and by +8 meV when stretched, so dE/d ln V is 0.87 eV and dE/dP is −5.0 meV per GPa.", "The least direct gap changes by −7 meV when squeezed and by +7 meV when stretched, so its dE/d ln V is 0.74 eV and its dE/dP is −4.3 meV per GPa.", "The integral of the spin density's size, which is 0.10 μB per atom, changes by −0.48% when squeezed and by +0.46% when stretched, so d ln m/d ln V is 0.47.", "A slope of under 1 eV in the volume is within the method's error, so even its sign is unsure.", "The remaining notes are on the crystal's structure and ground state.", "Without a U, the gap in r²SCAN of a compound with moments on an open d shell can be several times too narrow.", "Spin–orbit coupling takes the ground state's largest spin moment from 0.45 to 0.22 μB.", "The two runs' gaps are 0.36 eV with the coupling and 0.32 eV without it. The gap with the coupling is given as it stands, so its difference from the ground state's own gap includes the change of PAW data. The DFT code warned that the run with the coupling may be on a saddle point, so there may be a lower state.", "With spin–orbit coupling, Ir's spin density can point many ways within each atom, and r²SCAN has no unique form for that. The run with it takes the locally collinear form, which follows the spin's direction at each point. The gap and Ir's spin can depend strongly on that choice, and on the code. The projected form, which is the DFT code's default and takes only the spin along one axis, tends to give narrower gaps, and the multicollinear form wider ones. None is known to be the most accurate."]}, "run_times": {"this_property": ["r²SCAN relaxation in a fixed cell, 7 runs (40 atoms, 80 k-points, spin-polarised): from 46 s (2 steps) to 1.9 min (5 steps) on 16 vCPUs (AMD EPYC), summing to 9.9 min.", "r²SCAN single point with band energies, 3 runs (40 atoms, 80 k-points, bands at 35 k-points, spin-polarised): 38 to 54 s each on 16 vCPUs (AMD EPYC), summing to 2.3 min.", "Together these used 3.3 vCPU-hours."]}}